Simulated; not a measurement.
{"formula": "Cr4Zr3NbF24", "space_group": "Pm", "property": "magnetic ground state among collinear orders", "method": {"name": "r²SCAN+U (U = 1 eV on Cr)", "program": "dft", "known_error": "On oxides and halides with a U in our tests, it told rightly whether a magnet has a net moment or is an antiferromagnet in 158 of 184, missed measured ordered moments by 0.3 μB on average, and gave an order to 10 of 11 that really have none. Its competing phases and elements may have used one too. Put on one zero, their energies agreed within 0.13 meV per atom in nine of ten, but about one magnetic run in fifty ended in another state."}, "notes": ["The moments are spins alone, and a site's is that within a sphere whose radius is about 0.4 of its atom's shortest bond. That holds only a third to three quarters of a 4d or 5d ion's spin.", "A label such as Cr1 counts that element's sites, in the structure's order."], "caution": "Some of these results are doubtful; see the notes after them.", "values": {"magnetic_order": "antiferromagnetic", "kind_of_order_is_decided_in_this_method": true, "net_moment_μB_per_formula_unit": 0.0, "site_moments_μB": {"Cr1": [3.14, -3.14], "Cr2": [3.15, -3.15], "Cr3": [3.13, -3.13], "Cr4": [3.14, -3.14], "Nb": [0.47, -0.47]}, "list_of_orders": [{"order": "the ground state's order (spins opposed in all of the Cr3–Nb pairs at 3.99 Å, all of the Cr4–Nb pairs at 4.01 Å, all of the Cr1–Nb pairs at 4.03 Å, none of the Cr3–Nb pairs at 4.16 Å, none of the Cr2–Cr3 pairs at 5.74 Å, all at 5.79 Å and all of the Cr1–Cr2 pairs at 5.83 Å)", "energy_meV_per_magnetic_atom": -7.2}, {"order": "spins opposed in all of the Cr3–Nb pairs at 3.99 Å, all of the Cr4–Nb pairs at 4.01 Å, all of the Cr1–Nb pairs at 4.03 Å, none of the Cr3–Nb pairs at 4.16 Å, none of the Cr2–Cr3 pairs at 5.74 Å, all at 5.79 Å and none of the Cr1–Cr2 pairs at 5.83 Å", "energy_meV_per_magnetic_atom": -7.2}, {"order": "spins opposed in all of the Cr3–Nb pairs at 3.99 Å, all of the Cr4–Nb pairs at 4.01 Å, all of the Cr1–Nb pairs at 4.03 Å, none of the Cr3–Nb pairs at 4.16 Å, all of the Cr2–Cr3 pairs at 5.74 Å, none at 5.79 Å and none of the Cr1–Cr2 pairs at 5.83 Å", "energy_meV_per_magnetic_atom": -6.8}, {"order": "Cr opposed to Nb (spins opposed in all of the Cr3–Nb pairs at 3.99 Å, all of the Cr4–Nb pairs at 4.01 Å, all of the Cr1–Nb pairs at 4.03 Å, all of the Cr3–Nb pairs at 4.16 Å, none of the Cr2–Cr3 pairs at 5.74 Å, none at 5.79 Å and none of the Cr1–Cr2 pairs at 5.83 Å)", "energy_meV_per_magnetic_atom": -4.0}, {"order": "parallel spins", "energy_meV_per_magnetic_atom": 0}]}, "structure": {"cell": {"a": 5.832, "b": 8.054, "c": 11.635, "beta": 90.07}, "sites": [["Cr", "1a", 0, 0, 0], ["Cr", "1a", 0.0078, 0, 0.4993], ["Cr", "1b", 0.4998, 0.5, 0.2488], ["Cr", "1b", 0.5097, 0.5, 0.7526], ["Zr", "1a", 0.4786, 0, 0.2453], ["Zr", "1a", 0.5298, 0, 0.7526], ["Zr", "1b", 0.0296, 0.5, 0.4993], ["Nb", "1b", 0.9793, 0.5, 0.0044], ["F", "1a", 0.1925, 0, 0.1423], ["F", "1a", 0.2543, 0, 0.3805], ["F", "1a", 0.2715, 0, 0.6438], ["F", "1a", 0.3316, 0, 0.8894], ["F", "1a", 0.7396, 0, 0.3531], ["F", "1a", 0.6697, 0, 0.1067], ["F", "1a", 0.7574, 0, 0.6175], ["F", "1a", 0.8137, 0, 0.856], ["F", "1b", 0.1581, 0.5, 0.1429], ["F", "1b", 0.2053, 0.5, 0.8837], ["F", "1b", 0.3016, 0.5, 0.3882], ["F", "1b", 0.2715, 0.5, 0.6278], ["F", "1b", 0.7025, 0.5, 0.1112], ["F", "1b", 0.7437, 0.5, 0.8775], ["F", "1b", 0.8162, 0.5, 0.3676], ["F", "1b", 0.7839, 0.5, 0.6149], ["F", "2c", 0.0245, 0.2487, 0.5003], ["F", "2c", 0.4812, 0.2521, 0.2466], ["F", "2c", 0.5246, 0.252, 0.7514], ["F", "2c", 0.9824, 0.2489, 0.0026]], "relaxed_in": "r²SCAN+U (U = 1 eV on Cr)", "starting_structure": "a calculated one from the Materials Project"}, "ground_state": {"method": "r²SCAN+U", "program": "dft", "energy_above_hull_meV_per_atom": 43}, "notes_on_the_results": {"notes": ["By their coarse meshes of k-points, the list's energies can be several meV off.", "The lowest calculated mixture of competing phases rests on the fitted energy of Cr, with which that metal's compounds are usually off by 0.1 eV for each of its atoms, and seldom by over 0.3. Alloys and other metal-rich compounds of Cr are left out in r²SCAN+U, and one of them might lower the mixture.", "Spins are opposed in all of the Cr3–Nb pairs at 3.99 Å and in all of the Cr4–Nb pairs at 4.01 Å. The pairs that F bridges at over 140° are Cr–F–Nb at 3.99 to 4.03 Å (164 to 180°), all opposed; and Cr–F–Nb at 4.16 Å (155°) and 4.26 Å (174°), all parallel.", "This is the lowest state found from 66 collinear starts. The list's distances and energies, per Cr or Nb atom, are from rougher runs with fewer k-points, on the structure relaxed from parallel spins. With the full k-points, and relaxed only where that promised a gain, this state lies 7.2 meV per Cr or Nb atom below parallel spins. Relaxing this order promised next to no gain, so its structure is the one to which the parallel start relaxed. The list leaves out further states, from −5.6 up.", "The electrons with a U may settle in several states, and this is the lowest that a search found in this cell.", "The crystal has moments on Nb, which has no U, and in our tests on such compounds the gap in r²SCAN+U was typically a third of HSE06's."]}}